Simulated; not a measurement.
{"formula": "ZnAl2O4", "space_group": "Fd-3m", "property": "an insulator's quasiparticle gap, as photoemission measures it", "method": {"name": "G₀W₀, starting from the crystal as relaxed in r²SCAN", "program": "dft", "settings": {"start": "r²SCAN"}, "as_run": ["G₀W₀ from r²SCAN, by the DFT code, on the structure that r²SCAN relaxed in the DFT code, with the screening's full dependence on frequency and without spin–orbit coupling or phonons. G₀W₀'s gap includes the effect of the self-energy's off-diagonal terms."], "by_quantity": ["band gap, least direct gap: G₀W₀ from r²SCAN"], "in_general": "One step of many-body perturbation theory corrects a starting functional's band edges for screened exchange and correlation. Excitons, phonons and spin–orbit coupling, which usually lower absorption edges, are left out. Started from r²SCAN it averaged 0.1 eV above 24 simple solids' measured gaps, and started from HSE06 0.3, scattering by 0.2. Those tests extrapolated the basis, where this calculation takes the DFT code's correction for it, and their errors needn't hold where compact d or f levels form a band edge. None of these tests had the self-energy's off-diagonal terms. The DFT code calculates the quasiparticle levels. Our own scripts extrapolate them in k-points, apply the DFT code's correction for the incomplete basis and the effect of its off-diagonal terms, interpolate the corrections onto the crystal's denser bands, and for heavy atoms may estimate spin–orbit coupling from its effect in r²SCAN."}, "caution": "Some of these results are doubtful; see the notes after them.", "structure": {"origin_choice": 2, "cell": {"a": 8.079}, "sites": [["Zn", "8a", 0.125, 0.125, 0.125], ["Al", "16d", 0.5, 0.5, 0.5], ["O", "32e", 0.2641, 0.2641, 0.2641]], "relaxed_in": "r²SCAN", "starting_structure": "a measured one from the Crystallography Open Database"}, "values": {"band_gap_by_G₀W₀_from_r²SCAN_in_eV": 7.32, "least_direct_gap_by_G₀W₀_from_r²SCAN_in_eV": 7.32, "excess_of_the_least_direct_gap_over_the_band_gap_by_G₀W₀_from_r²SCAN_in_eV": 0}, "notes_on_the_results": {"notes": ["G₀W₀ from r²SCAN, by the DFT code, on the structure that r²SCAN relaxed in the DFT code, with the screening's full dependence on frequency and without spin–orbit coupling or phonons. G₀W₀'s gap includes the effect of the self-energy's off-diagonal terms.", "Band gap by G₀W₀: 7.32 eV, direct, at Γ. Other k-points, in another valley or along a flat band, lie so near an edge in energy that whether the gap is direct is too close to tell. Taken at face value, the valence band is 0.02 eV lower at a point near k = (0.33, 0.33, 0) than at Γ. Here k is in the reciprocal axes of the conventional cell.", "In r²SCAN, G₀W₀'s two edge states lie 4.77 eV apart. With bare exact exchange in place of r²SCAN's exchange and correlation they would lie 15.2 eV apart, so screening and the bands' mixing together take back 7.9 eV. The quasiparticles' weights Z are 0.81 at the top and 0.86 at the bottom.", "Convergence: 64 k-points, with the screening and the empty bands cut off at 100 eV, give an unconverged 6.89 eV between the two states that form the edges once the basis is corrected, but before the bands mix. Extrapolating the mesh, from 16 and 64 points, changes that by −0.01 eV. The DFT code's own correction for the incomplete basis, taken from two further runs on that finer mesh, one without it and one with it and with the program's own choice of bands and screening cutoff, changes it by +0.54 eV. The self-energy's off-diagonal terms, which let the bands mix, are from one more run on that mesh, and change the gap by −0.10 eV. The numerical error is about ±0.25 eV, mostly from the basis. That error's share from the basis isn't measured for this crystal, but is taken as 40% of the correction, and at least 0.25 eV. That of the mixing isn't estimated, and is left out.", "Where r²SCAN mixes Zn's filled 3d levels into the valence top, the off-diagonal terms can undo part of that and raise the top, though no second code has checked by how much. The weights Z, the gaps between the same states and any remark on the bands' order are for the states before they mix. The compact d levels of Zn converge very slowly with the basis in GW, so where they form a band edge, the gap rests on the DFT code's correction for that basis, and may be off by a few tenths of an eV. But its accuracy isn't established for Zn, where the error may be larger. Spin–orbit coupling changes r²SCAN's gap by under 0.02 eV.", "The self-energy's off-diagonal terms, which G₀W₀ usually leaves out, are included here."], "on_the_method": {"caveats": ["Where r²SCAN mixes Zn's filled 3d levels into the valence top, the off-diagonal terms can undo part of that and raise the top, though no second code has checked by how much. The weights Z, the gaps between the same states and any remark on the bands' order are for the states before they mix. The compact d levels of Zn converge very slowly with the basis in GW, so where they form a band edge, the gap rests on the DFT code's correction for that basis, and may be off by a few tenths of an eV. But its accuracy isn't established for Zn, where the error may be larger.", "The self-energy's off-diagonal terms, which G₀W₀ usually leaves out, are included here.", "The numerical error is about ±0.25 eV, mostly from the basis. That error's share from the basis isn't measured for this crystal, but is taken as 40% of the correction, and at least 0.25 eV. That of the mixing isn't estimated, and is left out."], "uncertainty_of_the_calculation": {"band gap": "0.25 eV"}}}, "run_times": {"this_calculation": ["G₀W₀@r²SCAN quasiparticle energies with their ground state, 2 runs (14 atoms, 341 bands, 100 eV screening cutoff): 19 s (16 k-points) and 90 s (4×4×4 k-mesh) on 4 vCPUs.", "G₀W₀@r²SCAN quasiparticle energies without the basis correction, with their ground state (14 atoms, 4×4×4 k-mesh, 341 bands, 100 eV screening cutoff): 86 s on 4 vCPUs (Intel Xeon).", "G₀W₀@r²SCAN quasiparticle energies with the basis correction, with their ground state (14 atoms, 4×4×4 k-mesh, 229 bands, 100 eV screening cutoff): 97 s on 4 vCPUs (Intel Xeon).", "G₀W₀@r²SCAN quasiparticle energies with the basis correction and off-diagonal terms, with their ground state (14 atoms, 4×4×4 k-mesh, 229 bands, 100 eV screening cutoff): 37 s on 4 vCPUs (Intel Xeon).", "r²SCAN single point with band energies (14 atoms, 4×4×4 k-mesh, bands at 3 k-points): 6 s on 4 vCPUs (AMD EPYC).", "r²SCAN+SOC single point with band energies (14 atoms, 4×4×4 k-mesh, with a search for the band edges over many further k-points): 20 s on 16 vCPUs (Intel Xeon).", "Together these used 28 vCPU-minutes."]}}